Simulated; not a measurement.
{"formula": "SrCrHO2", "space_group": "P4/mmm", "property": "refractive index and optical absorption", "method": {"name": "r²SCAN by independent particles, moved to HSE06's gap, without excitons, local fields, phonons or spin–orbit coupling", "program": "dft", "known_error": "We have no test on magnets, and in our tests on 54 other crystals with direct gaps over 1.2 eV, it missed the refractive index measured below the gap by 3% on average."}, "notes": ["The onsets share the error of HSE06's gap. In our tests on 44 magnetic insulators of 3d metals, HSE06 missed the measured gap, mostly an edge of absorption, by 0.7 eV on average, and was usually too wide.", "The remaining notes are on the crystal's structure and ground state.", "r²SCAN can choose the wrong magnetic order, or give one to a crystal that really has none."], "caution": "Some of these results are doubtful; see the notes after them.", "structure": {"cell": {"a": 3.928, "c": 3.55}, "sites": [["Sr", "1a", 0, 0, 0], ["Cr", "1d", 0.5, 0.5, 0.5], ["O", "2e", 0, 0.5, 0.5], ["H", "1c", 0.5, 0.5, 0]], "relaxed_in": "r²SCAN", "starting_structure": "a calculated one from the Materials Project"}, "values": {"refractive_index_at_long_wavelengths": 2.21, "electronic_permittivity": 4.88, "refractive_index_at_589_nm": 2.32, "refractive_index_at_589_nm_by_polarisation": {"across c": 2.2, "along c": 2.54}, "birefringence_at_long_wavelengths": 0.215, "birefringence_at_589_nm": 0.337, "abbe_number": null, "onset_of_direct_absorption_at_1_per_μm_eV": 3.33, "onset_above_band_gap_eV": 0.64, "onset_of_direct_absorption_at_10_per_μm_eV": 3.38, "direct_absorption_at_589_nm_per_μm": 0, "efficiency_of_an_ideal_solar_cell_0.5_μm_thick_by_direct_absorption_percent": 3.3}, "ground_state": {"method": "r²SCAN", "program": "dft", "energy_above_hull_meV_per_atom": 0, "magnetic_order": "antiferromagnetic"}, "notes_on_the_results": {"notes": ["Every transition is moved up by 1.82 eV, which makes the least direct gap 2.69 eV, as in HSE06. That is also its band gap.", "The transition across r²SCAN's least direct gap is forbidden or nearly so: its Kane energy 2|p|²/m is under 0.01 eV. The first transition at that point whose mean Kane energy is 1 eV or more lies 1.64 eV higher.", "Direct absorption that is under 1 per μm, but can still matter in a thick piece, begins at the least direct gap of 2.69 eV.", "Some polarisation reaches 1 per μm at 3.33 eV, and at 3.50 eV all of them do, a spread of 0.18 eV. By axis, it is first reached at 3.50 eV across c and 3.33 eV along c.", "Up to 10 eV, the mean ε₂, smoothed by 0.1 eV, has peaks of 5.0 at 3.5 eV, 7.8 at 5.6 eV, 4.5 at 7.5 eV and 4.8 at 8.6 eV.", "The mean index rises by 0.1073 from 656 to 486 nm, for an Abbe number of 12.3, which doesn't count, since the crystal absorbs at or near those wavelengths.", "Sunlight (AM1.5G) offers 4.1 mA/cm² above the band gap of 2.69 eV, of which a film 500 nm thick on a mirror, with no reflection at its front, absorbs 1.5. With only the radiative loss of a perfect absorber with that gap, a film's efficiency would be 3.3%. That is as uncertain as the absorption near the edge.", "The shift exceeds the gap that it corrects, so the strength of the absorption near the edge is uncertain. Where that absorption is strong, the index is uncertain too, even at long wavelengths. In a magnet one shift for all transitions is crude, and those within an ion's own shell, which colour many such crystals, are missing.", "The remaining notes are on the crystal's structure and ground state.", "Without a U, the gap in r²SCAN of a compound with moments on an open d shell can be several times too narrow."]}, "run_times": {"this_property": ["HSE06 single point with band energies (10 atoms, 75 k-points, bands at 4 k-points, spin-polarised): 12 s on 16 vCPUs (AMD EPYC).", "r²SCAN single point with independent-particle optics (10 atoms, 7×7×7 k-mesh, 84 bands, k·p interpolation between the k-points, spin-polarised): 47 s on 4 vCPUs (Intel Xeon).", "r²SCAN single point with independent-particle optics (10 atoms, 7×7×7 k-mesh, 1 k-point for the optics, 33 empty bands, spin-polarised): 12 s on 4 vCPUs (Intel Xeon).", "Together these used 7.1 vCPU-minutes."]}}